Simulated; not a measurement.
{"formula": "BaO", "space_group": "Fm-3m", "property": "the electronic and static permittivities, Born charges and optical vibrations at Γ", "method": {"name": "the dielectric response, starting from the crystal as relaxed in HSEsol", "program": "our DFT code", "run_in": "HSEsol", "as_run": ["Our DFT code calculated the response to a field and the vibrations at Γ by perturbation theory in HSEsol, for the relaxed crystal."], "by_quantity": ["birefringence: HSEsol, of the electrons alone, at long wavelengths; in size", "refractive index: HSEsol, of the electrons alone, at long wavelengths"], "in_general": "Perturbation theory gives the electronic permittivity and, except in most magnets, the Born charges. Where it can't take the ground state's functional, another stands in. Harmonic vibrations give the ions' part. Against measurements, r²SCAN's electronic permittivity was typically 5% off (HSE06's 2%), at worst 31% high or 66% low, and the top frequency 3%. Across 120 crystals, r²SCAN's static permittivity was typically 4% off below 20, and 21% above. Our DFT code gives the electrons' response and force constants. A repeat uses VASP. Our own scripts take slopes where runs give only forces or Berry phases, impose symmetry and sum rules, find the modes, and apply Gonze and Lee's formulas."}, "notes": ["Our DFT code calculated the response to a field and the vibrations at Γ by perturbation theory in HSEsol, for the relaxed crystal."], "values": {"electronic_permittivity": 3.73, "static_permittivity": 58.3, "refractive_index": 1.932, "birefringence": 0, "lowest_optical_vibration_at_Γ_in_cm⁻¹": 106, "highest_vibration_at_Γ_without_the_longitudinal_shift_in_cm⁻¹": 106, "highest_vibration_at_Γ_with_the_longitudinal_shift_in_cm⁻¹": 418}, "structure": {"cell": {"a": 5.474}, "sites": [["Ba", "4a", 0, 0, 0], ["O", "4b", 0.5, 0.5, 0.5]], "relaxed_in": "HSEsol", "starting_structure": "a measured one from the Crystallography Open Database"}, "notes_on_the_results": {"notes": ["Electronic permittivity ε∞, with the ions held: 3.73. Well below the gap and above the vibrations, the mean gives a refractive index of 1.932.", "Born charges in e, as means over directions: Ba +2.70, O −2.70.", "Static permittivity, with the ions free and the cell held: 58.3. The ions' part comes from the vibration at 106 cm⁻¹, whose kinetic energy is 90% O and 10% Ba.", "Optical vibrations at Γ, without the longitudinal shift, in cm⁻¹: 106* (×3). Those marked * are infrared-active. With the field that a long polar wave brings, the highest frequency in any direction is 418 cm⁻¹."]}, "run_times": {"this_calculation": ["Our DFT code, HSEsol DFPT Γ-point phonons with their ground state (2 atoms, 7×7×7 k-mesh): 17 s on 16 vCPUs (Intel Xeon).", "Our DFT code, HSEsol single point (2 atoms, 5×5×5 k-mesh): 3 s on 16 vCPUs (Intel Xeon).", "Our DFT code, HSEsol DFPT permittivity and Born charges with their ground state (2 atoms, 5×5×5 k-mesh, 6×6×6 k-mesh for the field's response in a reduced basis, 3×3×3 k-mesh for the exact exchange in that response): 36 s on 16 vCPUs (Intel Xeon).", "Together these used 15 vCPU-minutes."]}}